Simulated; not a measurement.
{"formula": "C11H10O5", "space_group": "P2_1", "property": "refractive index and optical absorption", "method": {"name": "r²SCAN+rVV10 by independent particles, moved to HSE06's gap, without excitons, local fields, phonons or spin–orbit coupling", "program": "dft", "known_error": "In our tests on three crystals of molecules or rare-gas atoms the refractive index was 6 to 9% too high, partly because their relaxed cells are denser than the measured ones."}, "notes": ["Local fields, which are strong in a molecule or a molecular ion, would lower the index most along its bonds, and can halve the birefringence, though they hardly changed a carbonate's.", "The onsets rest on HSE06's gap, which is too narrow in such crystals, and leave out excitons, which lower a real edge and so take back much of that error, or reverse it. In our two tests, that gap lay 0.3 and 0.4 eV above the measured edge of absorption.", "Coordinates of k are in the reciprocal axes of the conventional cell.", "The remaining notes are on the crystal's structure and ground state.", "In a crystal of molecules, the gap in r²SCAN+rVV10 was typically 35 to 45% narrower than by G₀W₀ in our tests."], "structure": {"cell": {"a": 7.041, "b": 9.025, "c": 7.296, "beta": 99.95}, "sites": [["C", "2a", 0.0217, 0, 0.168], ["C", "2a", 0.0626, 0.145, 0.2151], ["C", "2a", 0.1002, 0.8877, 0.2897], ["C", "2a", 0.1763, 0.1865, 0.3853], ["C", "2a", 0.2152, 0.3471, 0.4068], ["C", "2a", 0.2083, 0.9264, 0.4655], ["C", "2a", 0.2443, 0.0761, 0.5157], ["C", "2a", 0.2961, 0.8079, 0.5879], ["C", "2a", 0.332, 0.9803, 0.8394], ["C", "2a", 0.3571, 0.104, 0.7069], ["C", "2a", 0.4636, 0.9918, 0.0244], ["H", "2a", 0.0087, 0.2316, 0.1171], ["H", "2a", 0.0627, 0.4703, 0.9655], ["H", "2a", 0.1414, 0.6797, 0.3225], ["H", "2a", 0.1807, 0.9734, 0.8555], ["H", "2a", 0.3338, 0.4971, 0.5676], ["H", "2a", 0.3092, 0.2059, 0.764], ["H", "2a", 0.3861, 0.4922, -0.0051], ["H", "2a", 0.4409, 0.899, 0.1138], ["H", "2a", 0.4356, 0.0945, 0.0939], ["H", "2a", 0.5101, 0.1187, 0.6994], ["O", "2a", 0.0679, 0.7486, 0.2317], ["O", "2a", 0.1493, 0.4376, 0.2877], ["O", "2a", 0.3033, 0.6792, 0.5315], ["O", "2a", 0.3295, 0.3874, 0.5639], ["O", "2a", 0.376, 0.8366, 0.7612]], "relaxed_in": "r²SCAN+rVV10", "starting_structure": "a measured one from the Crystallography Open Database"}, "values": {"refractive_index_at_long_wavelengths": 1.77, "electronic_permittivity": 3.14, "refractive_index_at_589_nm": 1.82, "refractive_index_at_589_nm_by_polarisation": {"at 24° from a": 1.52, "at 34° from c": 1.89, "along b": 2.03}, "birefringence_at_long_wavelengths": 0.438, "birefringence_at_589_nm": 0.509, "abbe_number": 19, "onset_of_direct_absorption_at_1_per_μm_eV": 4.27, "onset_above_band_gap_eV": 0.03, "onset_of_direct_absorption_at_10_per_μm_eV": 4.28, "direct_absorption_at_589_nm_per_μm": 0, "efficiency_of_an_ideal_solar_cell_0.5_μm_thick_by_direct_absorption_percent": 0.0}, "ground_state": {"method": "r²SCAN+rVV10", "program": "dft", "energy_above_hull_meV_per_atom": 176, "magnetic_order": "none"}, "notes_on_the_results": {"notes": ["Every transition is moved up by 0.80 eV, which makes the least direct gap 4.27 eV, as in HSE06. The band gap in HSE06 is 4.24 eV, and without phonons nothing is absorbed between the two.", "The transition across r²SCAN+rVV10's least direct gap, at the zone-boundary point k = (0, 0, 0.5), is weak: its Kane energy 2|p|²/m is 0.51 eV, as a mean over polarisations. The first transition at that point whose mean Kane energy is 1 eV or more lies 0.32 eV higher. But absorption is strong just above that gap, so the transition across the least direct gap doesn't describe the edge.", "Some polarisation reaches 1 per μm at 4.27 eV, and at 4.38 eV all of them do, a spread of 0.11 eV. The first polarisation lies at 40° from c and the last at 28° from a, 88° apart.", "Up to 11 eV, the mean ε₂, smoothed by 0.1 eV, has 7 peaks, of which the lowest in energy and the most prominent are 3.6 at 4.5 eV, 6.2 at 5.0 eV, 1.6 at 5.8 eV and 1.3 at 6.7 eV.", "The remaining notes are on the crystal's structure and ground state.", "Its volume ends 5% smaller than in the measured structure from which it began. The calculation leaves out thermal and zero-point expansion."]}, "run_times": {"this_property": ["HSE06 single point with band energies (52 atoms, 12 k-points, bands at 7 k-points): 21 s on 16 vCPUs (AMD EPYC).", "r²SCAN+rVV10 single point with independent-particle optics (52 atoms, 36 k-points, 18-point k-mesh for the optics, 201 bands, k·p interpolation between the k-points): 33 s on 16 vCPUs (AMD EPYC).", "r²SCAN+rVV10 single point with independent-particle optics (52 atoms, 36 k-points, 1 k-point for the optics, 71 empty bands): 52 s on 16 vCPUs (Intel Xeon).", "Together these used 28 vCPU-minutes."]}}